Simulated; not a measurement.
{"series": "Si3H8* + Br* → SiH3SiH2SiH2* + HBr* on Mo₃Si(110)", "what_changes": "the layer that covers the face", "about": "These values are gathered from the members' own records, and the series may have further members that aren't given here. A pair of members is compared in the methods that have both. The methods disagree on it if two put it in opposite orders, each by more than any stated margin, and it's otherwise too close to tell if one is within that margin. Signs are counted likewise. A percentage is null where the mean size is within the margin. Agreement between methods doesn't show that they're right.", "quantities": [{"quantity": "the top above the reactants, in eV", "methods_and_checks": ["Plane-wave PAW DFT. rev-vdW-DF2 made the structures and vibrations, from starts that learned potentials proposed, and r²SCAN+rVV10, optB88-vdW and RPBE are single points on those structures. optB88-vdW is close kin to rev-vdW-DF2, so their agreement shows little. RPBE has no dispersion, so it binds large fragments too weakly, to the slab and to each other. A star marks what is adsorbed. Energies are electronic, with no zero-point energy unless they say so. PET-MAD ran with D3 dispersion. A covered cell keeps its whole layer, and no barrier to getting through that is counted. Against 15 barriers of small molecules on Ru, Rh, Ir and NiAl, derived from measurements (three are those of functionals that match molecular beams, one of them RPBE), the mean absolute error was 0.41 eV (46% of the mean size) in rev-vdW-DF2, 0.50 (55%) in r²SCAN+rVV10, 0.35 (39%) in optB88-vdW and 0.16 (18%) in RPBE. On average rev-vdW-DF2 put the 7 from the gas 0.56 eV (77%) too low, the 5 splittings on the surface 0.29 eV (31%) too low and the 3 recombinations 0.28 eV (22%) too high. In rev-vdW-DF2, 29 differences between them of over 0.2 eV (0.87 on average) were 58% off, and 86% had the right sign. So rev-vdW-DF2 missed our pass mark (0.2 eV and 25%, with differences under 50% off and 85% right in sign). RPBE met it. Trends between faces are barely tested. No measured case had a halogen, a precursor or a large ligand, or was on Mo or a silicide. That check is of clean faces. Among spectators only two values were checked, water's binding among O on Ru and CO's barrier to burning among O on Rh (with 0.44 of a layer, against the measured 0.5), and the mean absolute error was 0.18 eV (20% of the mean size) in rev-vdW-DF2, 0.33 (37%) in r²SCAN+rVV10, 0.18 (21%) in optB88-vdW and 0.27 (30%) in RPBE. These are too few for a pass."], "members": [{"member": "none", "rev-vdW-DF2": 1.04, "r²SCAN+rVV10": 1.05, "optB88-vdW": 1.11, "RPBE": 1.16}, {"member": "Br*, 10 in the cell, or 7.4 a nm²", "note": "Its own record lists doubts. ", "rev-vdW-DF2": 2.11, "r²SCAN+rVV10": 2.38, "optB88-vdW": 2.37, "RPBE": 3.19}], "agreement": {"margin": 0.05, "all methods but RPBE": {"on_each_member's_sign": {"agree": 2, "disagree": 0}, "on_each_pair's_order": {"agree": 1, "disagree": 0}}, "all methods": {"on_each_member's_sign": {"agree": 2, "disagree": 0}, "on_each_pair's_order": {"agree": 1, "disagree": 0}}, "r²SCAN+rVV10 against rev-vdW-DF2": {"on_each_member's_sign": {"agree": 2, "disagree": 0}, "on_each_pair's_order": {"agree": 1, "disagree": 0}, "mean_difference": 0.14, "mean_absolute_difference_as_percent_of_the_mean_size": 8.9, "mean_absolute_difference_in_changes_between_members_as_percent_of_their_mean_size": 24.3}, "optB88-vdW against rev-vdW-DF2": {"on_each_member's_sign": {"agree": 2, "disagree": 0}, "on_each_pair's_order": {"agree": 1, "disagree": 0}, "mean_difference": 0.165, "mean_absolute_difference_as_percent_of_the_mean_size": 10.5, "mean_absolute_difference_in_changes_between_members_as_percent_of_their_mean_size": 17.8}, "RPBE against rev-vdW-DF2": {"on_each_member's_sign": {"agree": 2, "disagree": 0}, "on_each_pair's_order": {"agree": 1, "disagree": 0}, "mean_difference": 0.6, "mean_absolute_difference_as_percent_of_the_mean_size": 38.1, "mean_absolute_difference_in_changes_between_members_as_percent_of_their_mean_size": 89.7}}}]}